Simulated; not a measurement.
{"formula": "SrCo3(CO3)4", "space_group": "R3", "property": "relaxed structure and formation energy", "method": {"name": "r²SCAN+U (U = 2.3 eV on Co)", "program": "dft", "known_error": "On oxides and halides with a U in our tests, it missed measured formation enthalpies by 0.03 eV per atom and volumes by 1% on average. Its competing phases and elements may have used one too. Put on one zero, their energies agreed within 0.13 meV per atom in nine of ten, but about one magnetic run in fifty ended in another state."}, "notes": ["A learned potential took the relaxation's first steps, and DFT finished it. No distortion of lower symmetry was looked for, except any that an order of spins or orbitals brings, so the crystal may be unstable against one.", "The hull is built from a list of measured and predicted phases of these elements, in the same method. Most of those were relaxed by a learned potential and then loosely by DFT, which in a few left the potential's cell as it was.", "The energies of the metals with a U, and of O₂, F₂ and Cl₂, each have a shift that is fitted to measured formation enthalpies.", "A label such as C1 counts that element's sites, in the structure's order.", "Our list of phases has no other structure of this formula, so none was compared.", "In our tests on oxides, the gap in r²SCAN with a U missed measured ones by 0.5 eV on average, and was about as often too wide as too narrow.", "r²SCAN+U can choose the wrong magnetic order, or give one to a crystal that really has none.", "With a U, an order of the d orbitals can distort a crystal far more than it really does."], "caution": "Some of these results are doubtful; see the notes after them.", "structure": {"cell": {"a": 9.615, "c": 7.966}, "sites": [["Sr", "3a", 0, 0, 0], ["Co", "9b", 0.0016, 0.5451, 0.0021], ["C", "3a", 0, 0, 0.5004], ["C", "9b", 0.0005, 0.4533, 0.502], ["O", "9b", 0.0017, 0.589, 0.5048], ["O", "9b", 0.0098, 0.21, 0.1881], ["O", "9b", 0.1329, 0.4552, 0.4801], ["O", "9b", 0.1359, 0.1321, 0.5001]], "relaxed_in": "r²SCAN+U (U = 2.3 eV on Co)", "before_relaxation": {"source": "a calculated one from the Alexandria database", "space_group": "R32", "cell": {"a": 9.701, "c": 8.078}, "sites": [["Sr", "3a", 0, 0, 0], ["Co", "9d", 0.5425, 0, 0], ["C", "3b", 0, 0, 0.5], ["C", "9e", 0.4539, 0, 0.5], ["O", "9e", 0.589, 0, 0.5], ["O", "9e", 0.8659, 0, 0.5], ["O", "18f", 0.0097, 0.2097, 0.1879]]}}, "values": {"formation_energy_eV_per_atom": -1.746, "energy_above_hull_meV_per_atom": 34, "band_gap_eV": 3.46, "gap_is_direct": false, "least_direct_gap_eV": 3.55, "density_g_per_cm3": 3.94, "volume_Å3_per_atom": 10.63, "magnetic_order": "ferrimagnetic", "kind_of_order_is_decided_in_this_method": false, "net_moment_μB_per_formula_unit": 3.0, "dimensions_of_bonding": 3, "is_polar": false, "nearest_neighbours_Å": {"C–O": 1.27, "Co–O": 2.04, "Sr–O": 2.48}, "neighbours": {"Sr": "6 O at 2.48 Å [SrO₆ trigonal prism; 6 more O at 3.16 to 3.22 Å]", "Co": "6 O at 2.04 to 2.16 Å [CoO₆ octahedron, angles 77 to 98°]", "C1 and C2": "3 O at 1.27 to 1.30 Å", "O1 and O4": "1 C at 1.29 to 1.30 Å and 2 Co at 2.13 to 2.16 Å", "O2 and O3": "1 C at 1.27 to 1.28 Å, 1 Co at 2.04 to 2.05 Å (C–O–Co 135 to 136°) and 1 Sr at 2.48 Å"}, "shortest_distances_of_other_pairs_Å": {"Co–Co": 3.35, "Sr–Co": 3.86}, "lowest_mixture_of_other_formulas": [{"formula": "CoCO3", "space_group": "R-3c", "share_of_atoms": 0.75, "formation_energy_eV_per_atom": -1.523, "structure_is_from": "the Materials Project"}, {"formula": "SrCO3", "space_group": "Pnma", "share_of_atoms": 0.25, "formation_energy_eV_per_atom": -2.552, "structure_is_from": "the Materials Project"}], "energy_above_that_mixture_meV_per_atom": 34}, "notes_on_the_results": {"notes": ["The crystal's structure is within 0.1 Å of space group R32.", "The crystal's relaxation began in space group R32 with 20 atoms in the primitive cell, and didn't keep that symmetry.", "Through its 6 O, Sr shares corners with 6 Co and 6 C. Through its 6 O, Co shares edges with 2 Co, and corners with 2 Sr and 6 C. Through its 3 O, C1 shares corners with 6 Co. Through its 3 O, C2 shares corners with 2 Sr and 4 Co.", "The formation energy is relative to fcc Sr (ferromagnetic in r²SCAN, unlike the real metal; the moments lower that metal by about 8 meV per Sr atom), Co's fitted energy, graphite and O₂'s fitted energy.", "The magnetic order is undecided, since the lowest states are too close to rank with confidence.", "The gap depends on the order: in r²SCAN+U and on the same k-points, another state, with opposed spins and no net moment, has a gap that is 0.12 eV wider.", "Occupations of the d shells' natural orbitals, out of 1 for each spin, with U = 2.3 eV on Co: Co, majority 1.00 × 3, 0.99 × 2 and minority 0.99 × 2, 0.10 × 2, 0.03.", "The electrons with a U may settle in several states, and this is the lowest that a search found in this cell. The orbitals with a U have less symmetry than the starting structure, and the atoms were free to follow.", "The band gap runs from the top of the valence bands at the zone-boundary point k = (0, 1, 0.5) in the majority spin to the bottom of the conduction bands at the zone-boundary point k = (0.5, 0, 0.5) in the other. The least direct gap within one spin lies at the zone-boundary point k = (0.5, 0.5, 0). Here k is in the reciprocal axes of the conventional cell."]}, "run_times": {"relaxation_and_ground_state": ["The learned potential PET-OMat, first guess at the structure, which DFT may not use (20 atoms): 11 s on 4 vCPUs (AMD EPYC).", "r²SCAN+U single point, 10 runs (20 atoms): from 12 s (54 k-points, light settings) to 37 s (54 k-points, spin-polarised) on 4 vCPUs (AMD EPYC), summing to 4.1 min.", "r²SCAN+U single point, 8 runs (spin-polarised, light settings): from 13 s (40 atoms, 3×3×3 k-mesh) to 32 s (40 atoms, 32 k-points) on 16 vCPUs (AMD EPYC), summing to 3.3 min.", "r²SCAN+U search for the lowest filling of the orbitals, 3 runs (20 atoms, spin-polarised, light settings): from 37 s (18 k-points) to 9.7 min (3×3×3 k-mesh) on 4 vCPUs (AMD EPYC), summing to 19 min.", "r²SCAN+U relaxation, 7 runs (spin-polarised): from 12 s (20 atoms, 54 k-points, 2 steps) to 2.6 min (40 atoms, 108 k-points, 4 steps) on 16 vCPUs (AMD EPYC), summing to 6.4 min.", "r²SCAN+U single point with band energies, 2 runs (20 atoms, 6×6×6 k-mesh, spin-polarised): 66 s (bands at 84 k-points) and 82 s (bands at 197 k-points) on 16 vCPUs (AMD EPYC).", "Together these used 4.8 vCPU-hours."]}}